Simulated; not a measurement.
{"formula": "CH3NH3F", "space_group": "R3m", "property": "spin–orbit splittings at the band edges", "method": {"name": "r²SCAN with spin–orbit coupling", "program": "dft", "known_error": "In our tests on 11 semiconductors with no atom heavier than tellurium, r²SCAN's split-off energies were typically 5% under the measured ones (in Carrier and Wei, arXiv:cond-mat/0403409), while its gaps are usually too narrow, and its spin splittings have had only one test against measurement (Sakano et al., arXiv:1205.3005)."}, "notes": ["The bands, and so the gap, were made self-consistent with spin–orbit coupling, with no atom moved.", "Coordinates of k are in the reciprocal axes of the conventional cell.", "The remaining notes are on the crystal's structure and ground state.", "In a crystal of molecules, the gap in r²SCAN+rVV10 was typically 35 to 45% narrower than by G₀W₀ in our tests."], "caution": "The crystal's structure or ground state is in some doubt; see the notes after the results.", "values": {"r²SCAN_gap_without_the_coupling_eV": 6.75, "r²SCAN_gap_with_the_coupling_eV": 6.75, "valence_top_at": "near k = (0.46, 0.08, 0.5)", "conduction_bottom_at": "Γ", "valence_spin_splitting_meV": 17, "valence_spin_splitting_coefficient_α_eV_Å": 0.08, "conduction_spin_splitting_meV": 0, "conduction_spin_splitting_coefficient_α_eV_Å": "under 0.05"}, "structure": {"cell": {"a": 4.421, "c": 12.953}, "sites": [["C", "3a", 0, 0, 0], ["H", "9b", 0.1291, 0.8709, 0.141], ["H", "9b", 0.1995, 0.8005, 0.638], ["N", "3a", 0, 0, 0.1143], ["F", "3a", 0, 0, 0.5013]], "relaxed_in": "r²SCAN+rVV10", "starting_structure": "a calculated one from the Open Quantum Materials Database"}, "ground_state": {"method": "r²SCAN+rVV10", "program": "dft", "energy_above_hull_meV_per_atom": 72, "magnetic_order": "none"}, "notes_on_the_results": {"notes": ["Without the coupling, neither edge is a threefold level that lies clear of the other bands, so no split-off energy is given.", "Spins at the valence edge: the band's two branches lie 17 meV apart. The edge lies 0.118 Å⁻¹ from the zone-boundary point k = (0.5, 0, 0.5), where time reversal makes them meet, and 5.1 meV higher than the band there. Near that point they part by 2αk, with a linear coefficient α of 0.08 eV Å along [0 1 0] and next to nothing across it. The spins keep mostly to one axis, roughly along [3 1 1]. Their component along it makes up 100% of their squared length, with each direction of k weighted by its splitting squared. The points that are equivalent to it, or nearly, have other axes, and over them all the share is 45%. Rashba's pattern makes up 51% of the spins' squared length, with the same weights.", "Spins at the conduction edge: the band's two branches lie within 1 meV of each other. Near Γ they have no splitting that is linear in k, or one with a coefficient under 0.05 eV Å.", "The remaining notes are on the crystal's structure and ground state.", "Learned potentials relaxed some other structures of this formula and put them higher, and DFT didn't calculate them, so one may still be lower."]}, "run_times": {"this_property": ["r²SCAN single point, 2 runs (9 atoms): 5 s (5×5×5 k-mesh) and 15 s (675 k-points) on 4 vCPUs (Intel Xeon).", "r²SCAN single point with band energies, 4 runs (9 atoms, 5×5×5 k-mesh): from 5 s (bands at 15 k-points) to 12 s (bands at 95 k-points) on 4 vCPUs (Intel Xeon), summing to 34 s.", "r²SCAN+SOC single point with band energies (9 atoms, 5×5×5 k-mesh, with a search for the band edges over many further k-points): 6 s on 16 vCPUs (Intel Xeon).", "Together these used 5.2 vCPU-minutes."]}}